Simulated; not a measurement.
{"material": "amorphous As₂₈Ge₂₀Se₂₈Te₂₄", "family": "selector and phase-change alloys", "design": {"base": "Se", "second": "Te", "second_percent": 24, "third": "Ge", "third_percent": 20, "fourth": "As", "fourth_percent": 28}, "nominal_atomic_percent": {"As": 28.0, "Ge": 20.0, "Se": 28.0, "Te": 24.0}, "method": "One cell of this glass, which learned potentials quenched from the melt and DFT then relaxed. One cell's values scatter about the glass's. The melts were cooled under a load, which was chosen to bring six trial glasses near their measured densities. So fast a quench leaves more disorder than a real glass has, and the composition may really crystallise or unmix. VASP then calculated the cells in r²SCAN+rVV10 at one k-point, without spin. A cell counts as relaxed if no force is over 0.15 eV/Å. A learned potential proposes how the ions follow a strain or a field, and directions in which it slides are pinned. That can leave one cell's modulus a fifth too high. The moduli are Voigt's averages, an upper bound. Neighbours are counted within 0.4 Å of the sum of their covalent radii but not across four-membered rings, and their means are over the atoms. The mean bond length averages each kind of bond's median. The formation energy is from the elements' crystals and molecules, whose runs had their own cutoff and k-meshes, with no correction. The electrons' responses are plain r²SCAN's. The spectrum is of independent electrons on a finer mesh, with the empty bands raised by HSE06's shift. Tauc's line is fitted where α is 100,000 to 400,000 per cm. The index is at 1550 nm, from that spectrum alone. The index leaves out the defects' absorption, below the Tauc gap or under 0.25 eV in r²SCAN. A nearly gapless cell's index can be a fifth from the others'.", "check_against_measurements": {"summary": "Against measurements on chalcogenide films and glasses, this method's mean error, and its root-mean-square error in a change, were: density 3% low and 4% (32 cases, and 1 with no value); Young's modulus 14% low and 20% (32 cases); index 7% high and 11% (18 cases); dielectric constant κ 4% high and 24% (8 cases, and 2 with no value); Tauc gap 22% low and 29% (27 cases). Over amorphous materials of all sorts, they were 1% high and 2% for 50 bond lengths, and 1% high and 13% for 53 coordination numbers. Between like materials the Tauc gap did no better than predicting no change. There were too few cases to judge dielectric constant κ. No formation energy or thermal conductivity was compared.", "properties": {"density": {"bar": "met", "least_change_taken_as_resolved": "10%"}, "Young's modulus": {"bar": "missed, with an error in a change of 20%, against a bar of 13% and 44% for predicting no change", "least_change_taken_as_resolved": "22%"}, "refractive index": {"bar": "missed, with an error in a change of 11%, against a bar of 3.5% and 22% for predicting no change", "least_change_taken_as_resolved": "13%"}, "mean bond length": {"bar": "missed, with an error in a change of 2.7% among films, against a bar of 2% and 22% for predicting no change", "least_change_taken_as_resolved": "4%"}, "mean coordination number": {"bar": "missed, with an error in a change of 13% (15% among films), against a bar of 10% and 69% for predicting no change", "least_change_taken_as_resolved": "17%"}}, "failed": {"Tauc gap, between like materials": "an error in a change of 29%, against a bar of 9% and 24% for predicting no change"}}, "atoms_in_the_cell": {"As": 28, "Ge": 20, "Se": 28, "Te": 24}, "density_g_per_cm3": 4.817, "youngs_modulus_gpa": 19.74, "mean_coordination": 2.7, "mean_bond_length_angstrom": 2.514, "formation_energy_ev_per_atom": -0.005, "static_dielectric_constant": 14.829, "refractive_index": 3.369, "tauc_gap_ev": 0.885, "bulk_modulus_gpa": 15.434, "shear_modulus_gpa": 7.67, "electronic_dielectric_constant": 10.318, "hse06_gap_between_levels_at_gamma_ev": 1.301, "failures": [], "structure_from_the_learned_potential": {"cubic_cell_side_angstrom": 14.41, "positions_angstrom": {"As": [[5.943, 7.2, 11.874], [10.306, 3.209, 0.724], [0.392, 2.868, 9.262], [10.456, 7.748, 5.193], [5.475, 5.372, 4.713], [13.061, 2.858, 6.04], [9.512, 2.591, 7.456], [3.579, 1.215, 13.888], [4.701, 7.001, 9.628], [1.204, 0.64, 9.827], [0.2, 2.918, 1.893], [6.438, 7.132, 3.293], [13.371, 6.995, 5.196], [10.634, 8.246, 13.252], [13.474, 7.023, 7.662], [5.472, 8.729, 0.446], [14.281, 13.717, 0.84], [5.805, 0.264, 0.13], [13.812, 11.157, 13.073], [13.218, 10.988, 10.656], [5.902, 1.827, 2.034], [12.303, 4.559, 9.666], [0.06, 9.203, 5.176], [3.419, 2.026, 1.874], [0.726, 3.805, 6.995], [13.018, 11.964, 3.565], [11.36, 4.256, 7.281], [1.501, 10.023, 12.334]], "Ge": [[9.917, 13.301, 9.83], [4.307, 12.099, 8.236], [5.768, 3.989, 0.868], [12.786, 2.975, 0.194], [7.71, 12.147, 2.181], [7.844, 10.486, 8.609], [6.954, 7.458, 6.791], [10.46, 14.266, 2.725], [2.211, 0.323, 6.14], [9.172, 2.921, 9.874], [5.239, 10.145, 4.449], [3.618, 0.859, 9.445], [2.255, 4.035, 10.357], [9.441, 13.097, 6.096], [5.641, 9.629, 11.462], [13.566, 4.097, 3.799], [7.212, 1.683, 13.071], [11.115, 11.975, 1.921], [10.544, 6.022, 10.708], [13.047, 8.879, 13.578]], "Se": [[4.379, 0.129, 7.22], [3.561, 4.444, 1.652], [7.525, 11.025, 10.9], [2.214, 2.621, 5.491], [6.533, 11.759, 7.13], [10.491, 0.387, 7.754], [8.392, 5.164, 10.124], [11.33, 2.767, 10.902], [10.624, 8.43, 10.84], [2.355, 6.378, 9.891], [6.059, 3.776, 12.938], [10.734, 5.778, 13.114], [14.351, 0.729, 2.785], [11.14, 7.74, 7.556], [0.431, 9.011, 7.552], [4.346, 3.119, 9.687], [1.155, 11.18, 10.213], [8.316, 8.894, 5.482], [12.416, 10.457, 5.293], [11.701, 13.698, 4.781], [10.874, 2.184, 2.861], [0.265, 7.899, 12.127], [4.063, 9.37, 9.651], [7.641, 8.103, 8.945], [9.494, 1.325, 13.803], [7.34, 5.151, 6.365], [8.172, 14.242, 3.231], [9.42, 10.719, 3.065]], "Te": [[1.91, 3.837, 12.933], [13.174, 0.745, 13.365], [4.375, 7.29, 6.197], [3.982, 8.353, 2.61], [10.774, 11.723, 13.775], [3.932, 7.145, 13.485], [7.38, 1.126, 10.516], [7.399, 5.936, 1.228], [2.301, 13.338, 14.286], [4.774, 13.49, 10.866], [11.763, 5.555, 2.495], [1.08, 5.875, 4.212], [7.968, 11.887, 13.973], [10.3, 11.214, 8.044], [0.306, 13.906, 7.669], [2.976, 10.989, 5.689], [2.078, 13.113, 4.1], [1.553, 10.226, 1.425], [5.205, 12.196, 2.713], [9.722, 5.308, 4.409], [4.79, 10.972, 13.583], [12.556, 13.47, 10.293], [13.731, 4.903, 13.07], [13.687, 8.704, 1.714]]}}, "structure_relaxed_by_dft": {"cubic_cell_side_angstrom": 14.489, "positions_angstrom": {"As": [[5.946, 7.401, 11.677], [10.49, 3.063, 0.892], [0.363, 2.902, 9.571], [10.099, 7.542, 5.087], [5.017, 5.718, 4.598], [13.205, 2.732, 6.323], [9.63, 2.473, 7.64], [3.866, 1.293, 0.167], [4.688, 6.853, 9.493], [1.261, 0.631, 9.912], [0.223, 2.821, 2.308], [5.965, 7.585, 3.19], [13.628, 7.716, 4.56], [10.526, 8.274, 13.23], [13.087, 6.845, 6.904], [5.047, 9.028, 0.179], [0.095, 13.785, 1.062], [6.218, 0.539, 0.55], [14.122, 10.679, 12.923], [13.226, 10.837, 10.587], [6.545, 2.283, 2.307], [12.261, 4.697, 9.741], [0.561, 9.413, 5.654], [4.038, 2.36, 2.473], [0.617, 3.965, 7.36], [13.671, 11.714, 3.186], [11.419, 4.21, 7.393], [1.34, 9.27, 11.676]], "Ge": [[10.011, 13.317, 10.126], [4.324, 12.051, 7.859], [6.167, 4.315, 0.938], [12.996, 2.916, 0.497], [8.105, 11.817, 2.025], [7.678, 10.64, 8.414], [6.679, 7.645, 6.686], [10.566, 14.067, 3.099], [2.786, 0.799, 6.458], [9.156, 2.938, 9.994], [4.853, 10.091, 4.159], [3.732, 0.933, 9.93], [2.254, 4.085, 10.579], [9.562, 13.712, 6.577], [5.29, 9.728, 11.099], [13.583, 4.037, 4.162], [7.504, 1.803, 13.32], [11.442, 11.962, 2.037], [10.372, 6.115, 10.649], [13.005, 8.521, 13.152]], "Se": [[4.764, 0.236, 7.801], [3.866, 4.612, 1.546], [6.822, 11.482, 10.461], [2.565, 3.151, 6.174], [6.403, 11.521, 6.617], [10.917, 0.521, 8.323], [8.275, 5.175, 9.947], [11.295, 3.002, 11.128], [10.173, 8.521, 10.85], [2.368, 6.372, 9.937], [6.797, 4.064, 13.155], [10.574, 5.833, 13.059], [14.267, 0.587, 3.034], [10.871, 7.738, 7.347], [14.436, 8.618, 7.839], [4.388, 3.224, 10.06], [1.078, 10.962, 9.937], [8.085, 8.84, 5.16], [13.155, 10.923, 5.415], [11.597, 13.874, 5.227], [10.821, 1.962, 3.042], [14.015, 7.597, 11.175], [3.937, 9.165, 9.15], [7.601, 8.234, 8.774], [9.806, 1.267, 13.89], [6.82, 5.301, 6.256], [8.226, 13.782, 3.344], [9.841, 10.367, 2.817]], "Te": [[1.932, 3.878, 13.155], [13.685, 0.837, 13.62], [4.062, 7.639, 6.203], [3.485, 8.414, 2.259], [11.242, 12.023, 13.908], [3.99, 6.984, 13.326], [7.41, 1.112, 10.798], [7.391, 6.585, 1.285], [2.652, 13.44, 0.612], [4.644, 13.99, 11.811], [11.664, 5.373, 2.961], [0.993, 5.888, 4.259], [8.443, 11.963, 13.93], [10.17, 11.388, 8.108], [0.783, 14.073, 7.598], [2.904, 11.805, 5.366], [3.509, 14.277, 4.197], [0.44, 9.783, 1.955], [5.542, 11.672, 2.036], [9.383, 5.039, 4.571], [4.055, 10.952, 13.063], [12.682, 13.371, 10.518], [13.792, 4.817, 13.253], [14.093, 7.239, 0.676]]}}, "run_times": ["melt and quench on a learned NEP in LAMMPS, and an anneal on PET-MAD-S 1.6, 6 runs (100 atoms): 939 to 1,205 s each on 4 vCPUs (AMD EPYC).", "r²SCAN+rVV10 relaxation in VASP, 6 runs (100 atoms): 367 to 1,612 s each on 16 vCPUs (AMD EPYC).", "r²SCAN response to a field in VASP, 3 runs (100 atoms): 1,968 to 2,941 s each on 16 vCPUs (AMD EPYC).", "r²SCAN+rVV10 force constants in VASP, 3 runs (100 atoms): 437 to 811 s each on 16 vCPUs (AMD EPYC).", "r²SCAN+rVV10 elastic constants in VASP, 6 runs (100 atoms): 683 to 1,095 s each on 16 vCPUs (AMD EPYC, Intel Xeon).", "HSE06 levels in VASP, 4 runs (100 atoms): 269 to 322 s each on 16 vCPUs (AMD EPYC).", "r²SCAN optical spectrum in VASP, 4 runs (100 atoms): 424 to 1,045 s each on 16 vCPUs (AMD EPYC).", "r²SCAN response to a field in VASP, with no result: 102 s on 16 vCPUs (AMD EPYC)."]}